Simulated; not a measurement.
{"formula": "BaLaAgO3", "space_group": "P2_1/m", "property": "dielectric response", "method": {"name": "r²SCAN perturbation theory, at 0 K", "program": "dft", "known_error": "In our tests against measurements, in r²SCAN, electronic permittivities under 5, in transition metals' compounds, were typically 10% off (4 crystals), and static ones under 20 were 4% off (85, mostly measured at room temperature)."}, "notes": ["The indices and the reflectance, at normal incidence, hold well below the gap and above the vibrations, and the polarisability is by Clausius and Mossotti's relation. A single permittivity is a mean over directions, and the single index and the reflectance follow from the mean electronic permittivity. The principal indices are listed lowest first, and the birefringence is their spread.", "Tensors have x along a and y in the plane of a and b, and a Born tensor is that of the atom at its site's listed position, with a row for each direction of the field. An element's sites are numbered in the structure's order.", "The listed frequencies are harmonic, at Γ and transverse, with each degenerate set given once. Stability away from Γ wasn't calculated.", "The remaining notes are on the crystal's structure and ground state.", "r²SCAN puts Cu's and Ag's filled d levels too high, so such a compound's gap is typically 0.8 to 1.5 eV too narrow, and can close."], "caution": "Some of these results are doubtful; see the notes after them.", "values": {"static_permittivity": 15.4, "electronic_permittivity": 4.19, "ionic_permittivity": 11.2, "refractive_index": 2.05, "principal_refractive_indices": [2.025, 2.052, 2.067], "birefringence": 0.043, "reflectance_below_the_gap": 0.118, "electronic_polarisability_Å3_per_formula_unit": 15.1, "static_permittivity_tensor": [[16.2, 0, -0.5], [0, 18.4, 0], [-0.5, 0, 11.6]], "electronic_permittivity_tensor": [[4.21, 0, -0.02], [0, 4.27, 0], [-0.02, 0, 4.1]], "born_charges_e": [{"site": "Ag", "mean": 0.53, "tensor": [[-0.08, 0, -0.04], [0, -0.02, 0], [-0.02, 0, 1.68]]}, {"site": "Ba", "mean": 2.8, "tensor": [[3.47, 0, 0.36], [0, 2.76, 0], [0.33, 0, 2.17]]}, {"site": "La", "mean": 3.99, "tensor": [[3.67, 0, -0.43], [0, 4.46, 0], [-0.43, 0, 3.83]]}, {"site": "O1", "mean": -2.32, "tensor": [[-2.01, 0, 0.2], [0, -2.47, 0], [-0.16, 0, -2.48]]}, {"site": "O2", "mean": -2.32, "tensor": [[-2.57, 0, -0.11], [0, -1.95, 0], [0.22, 0, -2.44]]}, {"site": "O3", "mean": -2.67, "tensor": [[-2.48, 0, 0.02], [0, -2.77, 0], [0.05, 0, -2.76]]}], "infrared_active_frequencies_cm-1": [65, 69, 80, 81, 145, 149, 181, 235, 269, 298, 304, 325, 410, 477, 555], "permittivity_that_each_adds": [0.4, 0.01, 0.52, 0.31, 1.08, 1.8, 3.64, 0.79, 0.0, 0.84, 0.55, 1.03, 0.1, 0.01, 0.14], "other_optical_frequencies_cm-1": [42, 48, 52, 61, 70, 94, 96, 157, 169, 209, 235, 267, 273, 298, 299, 431, 506, 559], "highest_polar_longitudinal_frequency_cm-1": 601}, "structure": {"cell": {"a": 7, "b": 3.85, "c": 9.408, "beta": 104.71}, "sites": [["Ag", "2e", 0.2066, 0.25, 0.0036], ["Ba", "2e", 0.4658, 0.25, 0.6853], ["La", "2e", 0.0314, 0.25, 0.3339], ["O", "2e", 0.151, 0.25, 0.7802], ["O", "2e", 0.299, 0.25, 0.2274], ["O", "2e", 0.799, 0.25, 0.5005]], "relaxed_in": "r²SCAN", "starting_structure": "a calculated one from the Alexandria database"}, "ground_state": {"method": "r²SCAN", "program": "dft", "energy_above_hull_meV_per_atom": 47, "magnetic_order": "none"}, "notes_on_the_results": {"notes": ["The k-mesh may be coarse for the vibrations. It wasn't refined further, since a small error in their forces would change the static permittivity by under 4%.", "Of the 11.2 that the ions add to the mean permittivity, 3.64 comes from the vibration at 181 cm⁻¹ (kinetic energy 92% O), 1.80 from that at 149 cm⁻¹ (38% Ba, 35% O, 14% La and 13% Ag) and 1.08 from that at 145 cm⁻¹ (39% Ag, 36% La and 16% O). The lowest vibration that adds 0.1 or more is at 65 cm⁻¹ (63% Ba and 29% La), and adds 0.40. The polar vibrations' mean frequency, weighted by what each adds and taken over inverse squares, is 148 cm⁻¹.", "The lowest optical vibration's kinetic energy is 41% Ba, 31% Ag and 22% La, and the highest one's 97% O.", "The structure's symmetry forbids piezoelectricity."]}, "run_times": {"this_property": ["r²SCAN DFPT Γ-point phonons, permittivity and Born charges with their ground state (12 atoms, 36 k-points, further k-points of its own for the field's response): 39 s on 16 vCPUs (AMD EPYC)."]}}